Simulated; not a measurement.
{"formula": "Al4Pu4O11", "space_group": "Pm", "property": "relaxed structure and formation energy", "method": {"name": "r²SCAN", "program": "dft", "known_error": "On compounds of Pa to Cm in our tests, with or without rVV10, it missed over 50 measured formation enthalpies by 0.07 to 0.08 eV per atom and 147 volumes by 2.2% on average."}, "notes": ["The values with spin–orbit coupling rest on a further run, with no atom moved and the spins started along c. All the others leave it out. With Pa to Cm we haven't tested the coupling's effect on the formation energy against measurement, and it can differ much between functionals and between programs.", "The hull is built from a list of measured and predicted phases of these elements, in the same method. Most of those were relaxed by a learned potential and then loosely by DFT, which in a few left the potential's cell as it was.", "In our tests the cohesive energies of Th to Cm missed by up to 1 eV per atom.", "The density takes Pu's mass number as 244.", "A label such as Al1 counts that element's sites, in the structure's order.", "The formation energy is relative to fcc Al, distorted δ-Pu (not its usual form, antiferromagnetic in r²SCAN, unlike the real metal) and O₂ molecules.", "Our list of phases has no other structure of this formula, so none was compared.", "A partly filled 5f shell has several states in r²SCAN, and a calculation can end in one that is up to 0.1 eV per atom above the lowest, with another gap and another ranking of the magnetic orders.", "The moments on plutonium are the spins alone, without the orbital moment, which opposes the spin and is usually as large or larger. The real moments on plutonium, and their order, may be quite different, or they may vanish. With five 5f electrons plutonium's real moment is about 1 μB at most, and with six it is zero, so a larger spin here doesn't mean a larger real moment.", "Plutonium has no stable isotope, so this crystal is radioactive.", "r²SCAN can choose the wrong magnetic order, or give one to a crystal that really has none."], "structure": {"cell": {"a": 5.302, "b": 7.469, "c": 5.306, "beta": 90.03}, "sites": [["Al", "2c", 0, 0.2515, 0], ["Al", "2c", 0.4995, 0.2499, 0.5009], ["Pu", "1a", 0.0084, 0, 0.5004], ["Pu", "1a", 0.5086, 0, 0], ["Pu", "1b", 0.492, 0.5, 0], ["Pu", "1b", 0.9901, 0.5, 0.4995], ["O", "1a", 0.499, 0, 0.529], ["O", "1a", 0.9948, 0, 0.9733], ["O", "1b", 0.0043, 0.5, 0.0277], ["O", "2c", 0.2217, 0.2633, 0.7207], ["O", "2c", 0.2795, 0.2374, 0.2224], ["O", "2c", 0.7209, 0.2655, 0.7774], ["O", "2c", 0.7769, 0.2396, 0.279]], "relaxed_in": "r²SCAN", "before_relaxation": {"source": "a calculated one from the Open Quantum Materials Database", "space_group": "Pm", "cell": {"a": 5.322, "b": 7.459, "c": 5.333, "beta": 90.04}, "sites": [["Al", "2c", 0, 0.2514, 0], ["Al", "2c", 0.4992, 0.2539, 0.501], ["Pu", "1a", 0.0109, 0, 0.5002], ["Pu", "1a", 0.5104, 0, 0.0005], ["Pu", "1b", 0.4902, 0.5, 0.0026], ["Pu", "1b", 0.987, 0.5, 0.5], ["O", "1a", 0.4969, 0, 0.5401], ["O", "1a", 0.9959, 0, 0.962], ["O", "1b", 0.0032, 0.5, 0.0398], ["O", "2c", 0.2277, 0.2695, 0.7279], ["O", "2c", 0.2725, 0.2316, 0.2285], ["O", "2c", 0.7276, 0.2705, 0.7717], ["O", "2c", 0.7704, 0.2325, 0.2719]]}}, "values": {"formation_energy_eV_per_atom": -3.266, "energy_above_hull_meV_per_atom": 59, "cohesive_energy_eV_per_atom": 6.35, "band_gap_eV": 0.12, "gap_is_direct": false, "least_direct_gap_eV": 0.24, "density_g_per_cm3": 9.96, "volume_Å3_per_atom": 11.06, "magnetic_order": "ferrimagnetic", "kind_of_order_is_decided_in_this_method": true, "net_moment_μB_per_formula_unit": 0.0, "formation_energy_with_spin_orbit_eV_per_atom": -3.236, "band_gap_with_spin_orbit_eV": 0.13, "dimensions_of_bonding": 3, "is_polar": true, "nearest_neighbours_Å": {"Al–O": 1.86, "Pu–O": 2.44}, "neighbours": {"Al1": "6 O at 1.86 to 1.90 Å [AlO₆ octahedron]", "Al2": "5 O (1 at 1.87, 3 at 1.88 and 1 at 1.89 Å) [AlO₅ square pyramid]", "Pu1 and Pu2": "12 O at 2.45 to 2.90 Å [PuO₁₂ cuboctahedron]", "Pu3 and Pu4": "10 O at 2.44 to 2.89 Å", "O1, O2, O3, O4, O5, O6 and O7": "2 Al at 1.86 to 1.90 Å (166 to 171° apart) and 4 Pu at 2.44 to 2.90 Å"}, "shortest_distances_of_other_pairs_Å": {"Al–Pu": 3.2, "Al–Al": 3.71, "Pu–Pu": 3.74}, "lowest_mixture_of_other_formulas": [{"formula": "AlPuO3", "space_group": "Pnma", "share_of_atoms": 0.936, "formation_energy_eV_per_atom": -3.429, "structure_is_by_analogy": true}, {"formula": "PuAl2", "space_group": "Fd-3m", "share_of_atoms": 0.035, "formation_energy_eV_per_atom": -0.478, "structure_is_from": "the Materials Project"}, {"formula": "Pu2O3", "space_group": "Ia-3", "share_of_atoms": 0.029, "formation_energy_eV_per_atom": -3.435, "structure_is_from": "the Materials Project"}], "energy_above_that_mixture_meV_per_atom": 59}, "notes_on_the_results": {"notes": ["DFT reaches this structure both by itself and after a learned potential has taken the relaxation's first steps. No distortion of lower symmetry was looked for, except any that an order of spins or orbitals brings, so the crystal may be unstable against one.", "Through its 6 O, Al1 shares faces with 8 Pu, and corners with 6 Al (Al–O–Al 166 to 171°). Through its 5 O, Al2 shares faces with 4 Pu, edges with 4 Pu, and corners with 5 Al (Al–O–Al 166 to 171°). Through their 12 O, Pu1 and Pu2 each share faces with 8 Al and 6 Pu, and corners with 12 Pu. Through their 10 O, Pu3 and Pu4 each share faces with 4 Al and 6 Pu, edges with 4 Al, and corners with 10 Pu.", "Its opposed Pu moments are equal, as in an antiferromagnet, and it counts as ferrimagnetic only because no symmetry relates their sites.", "The band gap runs from the top of the valence bands at the zone-boundary point k = (0.5, 0, 0) in the spin of the negative moments to the bottom of the conduction bands at Γ in the other. The least direct gap within one spin lies at the zone-boundary point k = (0.5, 0, 0). r²SCAN puts the filled 5f levels of plutonium too high and the empty ones too low, so the real gap may be much wider than r²SCAN's, as it was by 1.5 to 2 eV in our tests of three dioxides. Here k is in the reciprocal axes of the conventional cell.", "Spin–orbit coupling changes the gap by at most a third, and on average narrows the direct gaps by under a third of the least one, so the bands are taken not to be inverted by it."]}, "run_times": {"relaxation_and_ground_state": ["The learned potential PET-OMat, first guess at the structure, which DFT may not use (19 atoms): 12 s on 4 vCPUs (Intel Xeon).", "r²SCAN single point, 2 runs (19 atoms, 54 k-points, spin-polarised): 4.1 to 4.8 min each on 4 vCPUs (Intel Xeon).", "r²SCAN single point, 41 runs (spin-polarised): from 48 s (38 atoms, 48 k-points, light settings) to 3.9 min (19 atoms, 96 k-points, light settings) on 16 vCPUs (Intel Xeon), summing to 66 min.", "r²SCAN relaxation, 2 runs (19 atoms, spin-polarised): 4.8 min (54 k-points, 8 steps) and 15 min (200 k-points, 13 steps) on 16 vCPUs (Intel Xeon).", "r²SCAN single point with band energies, 4 runs (19 atoms, spin-polarised): from 97 s (60 k-points, bands at 15 k-points) to 4.0 min (200 k-points, bands at 188 k-points) on 16 vCPUs (Intel Xeon), summing to 11 min.", "r²SCAN+SOC single point with band energies, 2 runs (19 atoms, 60 k-points): 5.5 min (bands at 15 k-points) and 19 min (with a search for the band edges over many further k-points) on 16 vCPUs (Intel Xeon).", "Together these used 33 vCPU-hours."]}}